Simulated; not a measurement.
{"formula": "Ba6Ag2O", "space_group": "P2_1/c", "property": "electric field gradients and quadrupole couplings", "method": {"name": "r²SCAN", "program": "dft", "known_error": "In our tests on 74 crystals, 83 quadrupole couplings of various elements lay typically 10% from the measured ones, and within 25% four times in five, though small ones can be far off."}, "notes": ["The gradients are for atoms at rest. Vzz is the tensor's principal value of largest size. A coupling is the size of eQVzz/h, for the isotope's tabulated quadrupole moment Q (Stone, IAEA, INDC(NDS)-0833, 2021). A site's number counts its element's sites in the structure's order."], "caution": "Some of these results are doubtful; see the notes after them.", "structure": {"cell": {"a": 7.718, "b": 8.58, "c": 13.233, "beta": 123.94}, "sites": [["Ba", "4e", 0.1174, 0.0288, 0.2322], ["Ba", "4e", 0.2142, 0.7003, 0.0585], ["Ba", "4e", 0.3598, 0.1643, 0.0555], ["Ag", "4e", 0.2946, 0.1045, 0.7495], ["O", "2a", 0, 0, 0]], "relaxed_in": "r²SCAN", "starting_structure": "a calculated one from the Alexandria database"}, "values": {"sites": {"Ba1": {"Vzz_1e21_V_per_m2": -8.3, "asymmetry": 0.51, "isotope": "137Ba", "quadrupole_coupling_size_MHz": 47.4, "highest_NQR_line_MHz": 24.7}, "Ba2": {"Vzz_1e21_V_per_m2": 8.54, "asymmetry": 0.86, "isotope": "137Ba", "quadrupole_coupling_size_MHz": 48.7, "highest_NQR_line_MHz": 27.2}, "Ba3": {"Vzz_1e21_V_per_m2": -7.28, "asymmetry": 0.7, "isotope": "137Ba", "quadrupole_coupling_size_MHz": 41.5, "highest_NQR_line_MHz": 22.4}, "Ag": {"Vzz_1e21_V_per_m2": 4.67, "asymmetry": 0.51}, "O": {"Vzz_1e21_V_per_m2": -1.55, "asymmetry": 0.63, "Vzz_axis": "towards a neighbouring Ba", "isotope": "17O", "quadrupole_coupling_size_MHz": 0.957, "highest_NQR_line_MHz": 0.269}}}, "ground_state": {"method": "r²SCAN", "program": "dft", "energy_above_hull_meV_per_atom": 48, "magnetic_order": "none", "kind_of_order_is_decided_in_this_method": false}, "notes_on_the_results": {"notes": ["By Löwdin's projections, O's p orbital along the axis of Vzz holds 1.68 electrons, and the two across it 1.66 each on average. These counts move charge from anions to cations, so they compare only between sites with like neighbours, and to about 0.03 electron. In our tests an imbalance of under 0.2 electron followed the gradient poorly.", "At Ba1, Ba2, Ba3 and Ag, a coarser mesh of k-points may change the gradient by up to a quarter, or by 0.04 × 10²¹ V/m² where it is small.", "Where the asymmetry is near 1, Vzz's sign and axis say little.", "The remaining notes are on the crystal's structure and ground state.", "A rougher run with a net moment of 2 μB held in the primitive cell lay 6.7 meV per atom lower, so a state with moments probably lies lower."]}, "run_times": {"this_property": ["r²SCAN single point with electric field gradients, 2 runs (18 atoms): 36 s (126 k-points) and 55 s (280 k-points) on 16 vCPUs.", "r²SCAN single point (18 atoms, 126 k-points): 39 s on 16 vCPUs (AMD EPYC).", "Together these used 35 vCPU-minutes."]}}